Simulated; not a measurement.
{"formula": "Tm3B5O12", "space_group": "Pmna", "property": "doping limits", "method": {"name": "r²SCAN supercells of the charged native defects, at one k-point, corrected for their size, and set against HSE06's band edges", "program": "VASP 6.6.1, with our DFT code for the band edges and the permittivity, and pydefect 0.10.1 for the correction", "known_error": "Where two crystals' limits differed by 0.75 eV or more, the one with the lower value had reached the higher measured carrier density in 26 of 26 p-type pairs, mostly against three oxides, and 36 of 47 n-type ones, and in wide gaps the limits can be too hopeful by 0.7 eV or more."}, "notes": ["The limits are from vacancies of Tm, B and O; interstitial Tm, B and O; the antisites O on Tm, O on B, Tm on O and B on O. Of the sites of B and O, only three each were calculated. Net charges are in brackets, with any spin. With its electrons paired, each is taken at its usual charges, or, if it has none, at growing charges of both signs, up to one that is too great for it, and beyond 4 only as far as its ions' full charges lead. Unpaired electrons are tried where one of those states has a level for them. A listed state needn't be the defect's stable one anywhere in the gap, and at a high charge may include carriers that the host traps beside it. The supercell has 160 atoms, and its images lie 9.1 Å apart. There, at one mean-value k-point, away from Γ, VASP relaxed 136 defect structures with PBEsol, and then, with r²SCAN, each defect's best at each charge that it held. A relaxation stops, often at its first step in the second functional, once it is predicted to gain under 4 meV more in the first or 8 meV in the second, and that gain is counted. One that runs out of steps may have up to 50 meV left. The size correction (after Kumagai and Oba) uses a static permittivity of 9.5 to 9.9 by axis.", "A limit is the Fermi level at which the first of these native defects costs nothing, and says nothing of whether a dopant dissolves or is shallow.", "The remaining notes are on the crystal's structure and ground state.", "The measured crystal that matches it was made under high pressure, and may be only metastable at normal pressure.", "Tm is calculated as trivalent, with its 4f electrons held in the core, so their moment and levels are left out. Its PAW file is pslibrary's, regenerated with an added f projector that was set by agreement with VASP.", "The gap in r²SCAN is usually too narrow, but the 4f levels that are left out, above all Pr's and Tb's, can really lie inside a wide gap, and make the real one narrower still."], "caution": "Some of these results are doubtful; see the notes after them.", "structure": {"cell": {"a": 12.738, "b": 4.569, "c": 12.42}, "sites": [["Tm", "4e", 0.1323, 0, 0], ["Tm", "8i", 0.1354, -0.0019, 0.3065], ["B", "4f", 0.3384, 0.5, 0], ["B", "4h", 0, 0.4567, 0.6263], ["B", "4h", 0, 0.4626, 0.8506], ["B", "8i", 0.2019, 0.4678, 0.1509], ["O", "4g", 0.25, 0.3402, 0.25], ["O", "4h", 0, 0.2417, 0.9301], ["O", "4h", 0, 0.2399, 0.3602], ["O", "4h", 0, 0.3034, 0.7386], ["O", "8i", 0.095, 0.3392, 0.1452], ["O", "8i", 0.0959, 0.3346, 0.5743], ["O", "8i", 0.2042, 0.2212, 0.8483], ["O", "8i", 0.2332, 0.3085, 0.4356]], "relaxed_in": "r²SCAN", "starting_structure": "a measured one from the Crystallography Open Database"}, "values": {"host_band_gap_eV": 7.17, "p_type_limit_above_valence_band_eV": 1.16, "n_type_limit_below_conduction_band_eV": 2.05, "growth_for_these_limits": "the best for each doping"}, "ground_state": {"method": "r²SCAN", "program": "our DFT code", "energy_above_hull_meV_per_atom": 5, "magnetic_order_without_4f_moments": "none"}, "notes_on_the_results": {"notes": ["Aligned by the mean electrostatic potential, HSE06's valence-band top lies 0.82 eV below r²SCAN's, and its conduction-band bottom 0.38 eV above r²SCAN's, whose gap is 5.97 eV with the supercell's settings. The 4f electrons of Tm are held in the core, so any band edge, level or trapping that they would bring is left out. The chemical potentials are bounded by the crystal's competing phases, calculated in our DFT code with r²SCAN at 0 K, and by O₂ at 1000 K and 1 bar, with free energies from CODATA and the NIST-JANAF tables. Any lower form of its own formula is ignored. These energies put the crystal 5 meV per atom above its competing phases of other formulas, which is within the functional's error, so it is taken as level with them, which narrows the chemical potentials' range or fixes them.", "p-type limit: 1.16 eV, counted from the valence-band top into the gap. With the Fermi level there, the O vacancy (2+) costs nothing. This is with chemical potentials, counted from the elements at 0 K, of −9.03 eV for Tm, −4.84 eV for B and −1.10 eV for O, in equilibrium with O₂ gas at 1000 K and 1 bar, solid TmBO₃ (structure by analogy) and solid TmB₃O₆ from the Materials Project.", "In that growth, with the Fermi level at the valence-band top, the formation energies, in the order in which the donors would pin it, are −2.31 eV for the O vacancy (2+), −2.11 eV for interstitial B (3+), −1.30 eV for interstitial Tm (3+), −0.50 eV for B on O (5+), 1.37 eV for Tm on O (5+), 1.39 eV for B on O (4+, spin 1/2), 2.58 eV for B on O (3+), 3.94 eV for Tm on O (4+, spin 1/2), 2.42 eV for interstitial B (2+, spin 1/2), 3.45 eV for interstitial Tm (2+, spin 1/2), 1.95 eV for the O vacancy (+, spin 1/2), 6.35 eV for Tm on O (3+), 6.64 eV for B on O (2+, spin 1/2), 10.69 eV for Tm on O (2+, spin 1/2), 6.00 eV for O on Tm (+), 6.36 eV for O on B (+), 9.00 eV for B on O (+) and 16.33 eV for Tm on O (+). For O on B (3+) and a lower form of B on O (5+) there is only a rough estimate from PBEsol, by which each would pin the Fermi level later. Around the O vacancy (2+), its nearest B (at first 1.41 Å away) moves about 0.4 Å outwards.", "n-type limit: 2.05 eV, counted from the conduction-band bottom into the gap. With the Fermi level there, the Tm vacancy (3−) costs nothing. This is with chemical potentials, counted from the elements at 0 K, of −4.37 eV for Tm, −0.18 eV for B and −4.21 eV for O, in equilibrium with solid TmBO₃ (structure by analogy), solid TmB₃O₆ from the Materials Project and solid B₆O from the Materials Project. The limit depends on how stable solid TmBO₃ really is, for which only a predicted structure was used.", "In that growth, with the Fermi level at the conduction-band bottom, the formation energies, in the order in which the acceptors would pin it, are −6.15 eV for the Tm vacancy (3−), −5.40 eV for the B vacancy (3−), −3.51 eV for O on Tm (5−), −1.14 eV for the Tm vacancy (2−, spin 1/2), −0.87 eV for the B vacancy (2−, spin 1/2), −1.15 eV for O on Tm (4−, spin 1/2), −0.41 eV for interstitial O (2−), −0.49 eV for B on O (3−), −0.82 eV for O on B (5−), 0.18 eV for O on B (4−, spin 1/2), 0.32 eV for O on Tm (3−), 1.08 eV for O on B (3−), 1.40 eV for B on O (2−, spin 1/2), 3.77 eV for O on Tm (2−, spin 1/2), 4.51 eV for O on B (2−, spin 1/2), 2.75 eV for interstitial O (−, spin 1/2), 3.17 eV for B on O (−), 11.33 eV for Tm on O (3−), 10.48 eV for Tm on O (2−, spin 1/2), 8.78 eV for O on B (−), 8.83 eV for O on Tm (−, spin 1) and 12.72 eV for Tm on O (−). Where a defect costs more at a greater charge, by these energies it never takes that charge with the Fermi level in the gap. For a lower form of O on Tm (5−), a lower form of O on B (5−) and a lower form of Tm on O (−) there is only a rough estimate from PBEsol, by which each would pin the Fermi level later. Around the Tm vacancy (3−), its 8 nearest O (at first 2.15 to 2.59 Å away) move about 0.1 Å outwards.", "HSE06 often falls short in a gap this wide. DD-RSH-CAM, a hybrid whose exact exchange follows the crystal's screening in r²SCAN, puts the band edges 8.9 eV apart, by our DFT code and without spin–orbit coupling. In oxides that is often 0.5 eV or more too wide. With its edges in place of HSE06's, the same defects would give a p-type limit of 2.39 eV and an n-type limit of 2.60 eV. In our tests on four oxides and nitrides, published n-type limits lay within about 0.2 eV of DD-RSH-CAM's, and three p-type ones between the two hybrids'.", "O on Tm (3+) and O on Tm (2+) are left out, since each doesn't hold that charge here, and takes electrons from the valence band or from distant atoms. Whether a defect holds a charge was tested only in PBEsol or r²SCAN, so a state that is left out might be held with the Fermi level between r²SCAN's band edge and HSE06's. One of the runs for O on Tm (5−) gave no usable energy, so a cheaper form may have been missed."]}, "run_times": {"this_property": ["Our DFT code, r²SCAN single point (80 atoms, 12 k-points): 53 s on 16 vCPUs (Intel Xeon).", "Our DFT code, HSE06 single point with band energies (80 atoms, 8 k-points, bands at 2 k-points): 10 min on 32 vCPUs (Intel Xeon).", "Our DFT code, r²SCAN single point with band energies (80 atoms, 32 k-points, bands at 4 k-points): 40 s on 16 vCPUs (Intel Xeon).", "Our DFT code, r²SCAN DFPT Γ-point phonons, permittivity and Born charges with their ground state (80 atoms, 12 k-points): 76 min on 16 vCPUs (Intel Xeon).", "pydefect, finite-size charge corrections, 177 runs: 2 to 4 s each on 4 vCPUs, summing to 8.9 min.", "Our DFT code, r²SCAN DFPT permittivity and Born charges with their ground state (80 atoms, 12 k-points): 5.1 min on 16 vCPUs (AMD EPYC).", "Our DFT code, RPA@r²SCAN dielectric matrix at one q-point with its ground state (80 atoms, 2 k-points, 3,015 empty bands, 100 eV screening cutoff): 3.5 min on 16 vCPUs (AMD EPYC).", "Our DFT code, DD-RSH-CAM single point (80 atoms, 8 k-points): 2.6 min on 32 vCPUs (AMD EPYC).", "Our DFT code, DD-RSH-CAM's screened stand-in single point with band energies (80 atoms, 8 k-points, bands at 2 k-points): 3.6 min on 32 vCPUs (AMD EPYC).", "Its runs, timed or not, include those on the perfect crystal, and any on an element, but not those behind its hull of competing phases."]}}